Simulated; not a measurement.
{"what": "The passage of one Zn atom through monolayer 1H-MoS₂ with two neighbouring S vacancies in the upper face.", "series": ["Metals through monolayer 1H-MoS₂ with two neighbouring S vacancies in the upper face (the metal changes)", "Zn through openings in monolayer 1H-MoS₂ (the opening changes)"], "method": "Plane-wave PAW DFT in our DFT code, with a smooth cutoff about 450 eV, Gaussian smearing of 0.01 eV, a dipole correction and a search for lower electronic states at each minimum and top. Structures, and every value that names no other method, are from r²SCAN+rVV10 on Γ alone, at its own lattice constant. The values of HSE06+rVV10, rev-vdW-DF2, RPBE are single points at those structures, and not their own minima or saddles. HSE06's rVV10 has our DFT code's own fitted damping. RPBE has no dispersion. Each value under energies includes the change that r²SCAN+rVV10 gave on a Γ-centred 3×3 k-mesh. The periodic cell is neutral, with one guest, and the sheet free-standing, with no substrate, metal film or field. Energies are static, with no zero-point or thermal terms, and with collinear spin and no spin–orbit coupling.", "search": "The learned potential PET-MAD-S 1.6 proposed the structures: it dropped the atom on up to ten spots of each face (or of one, where they're alike) and put it at 16 random places in the sheet, all within 2.3 Å of the defect's middle, and relaxed 14 ways through, of which 3 had their minima relaxed in DFT. The minima and tops given here were then relaxed in r²SCAN+rVV10, with every atom free and the cell fixed, the tops by a climbing elastic band. The atom was also dropped into the widest channel in r²SCAN+rVV10 itself. The path is the lowest over all those hops, which may be joined through copies by symmetry. Hops that looked far lower than the highest weren't climbed. No path was tried on which the atom stays behind in place of one of the sheet's, so a lower route may exist.", "lab_check": "The barriers are unchecked, as we found no measured one for a metal's passage through a known opening. Against related measurements, mostly on supported sheets or bulk crystals, r²SCAN+rVV10 missed two of our marks. Taking a top under the free atom's energy plus 0.3 eV as passable, it gave 4 of 5 reported outcomes (3 of them inferred with DFT's help), but not the only one that was blocked, Au at bilayer silica. For K on graphene it gave a binding 46% (0.46 eV) stronger, and a height just over 7% lower, than those on graphite, against marks of 25% and 7%. It met our marks on 6 bond lengths in graphene's holes (1.2% off on average; 4 are EXAFS fits of N-doped carbon powders) and on adatoms' sites and magnetism (5 of 6 right, but not Co's site).", "known_errors": "The search can miss a lower path or minimum. A second one, with other random starts and twice the effort, moved 5 of 58 random cases' barriers by over 0.1 eV: one down by 0.4 eV (53%), and four up by 8 to 14%. Another learned potential led DFT to a barrier over 0.1 eV lower in 2 of 27 (by 4 to 5%), and to such a deeper minimum in 1 of 28 (by 7% of its binding). Cells about twice as large moved 10 barriers by 0.05 eV on average (1.5% of their mean, but 45% of the smallest), and their binding energies by up to 7%, though the cases that depend most on the k-mesh weren't among them. In 4 cases VASP, on the same structures, differed by up to 0.02 eV in the barrier (at most 8%) and up to 0.13 eV in the binding energy (29% of that one).", "definitions": "A minimum counts if the guest has pulled none of the sheet's atoms from its place and lies within 3.1 Å of the defect's axis, or else only where no other was found. A landing is the lowest such one that an atom dropped from that side relaxed into, which can lie within the sheet, or at which the proposed paths stopped at over 2.1 Å from the middle on that side, if the way from there has the same top. A barrier is the path's top over that landing, so it leaves out the energy to get away again afterwards. The binding energy is the free atom's and the empty sheet's, less that of the deepest minimum that counts, which needn't lie on the path. A height is over the sheet's middle plane, as that lies about the atom. The solid metal is hcp Zn.", "empty_sheet": {"cell": "Mo27S52", "unstrained_lattice_constant_A": 3.172, "faces_are_alike": false, "widest_straight_channel_radius_to_the_nuclei_A": 1.65, "cell_moment_muB": {"r²SCAN+rVV10": 0.0, "HSE06+rVV10": 0.0, "rev-vdW-DF2": 0.0, "RPBE": 0.0}, "highest_filled_and_lowest_empty_level_from_the_upper_vacuum_eV": {"r²SCAN+rVV10": [-6.02, -4.98], "HSE06+rVV10": [-6.29, -4.82]}, "about": "This is the lowest form that was found from starts near the plain cut. One whose atoms have hopped to other sites could be lower.", "largest_move_as_the_opening_relaxed_A": 0.29}, "free_atom_moment_muB": {"r²SCAN+rVV10": 0.0, "HSE06+rVV10": 0.0, "rev-vdW-DF2": 0.0, "RPBE": 0.0}, "outcome": "In r²SCAN+rVV10 the cell's moment is 2 μB at the upper landing and 0 at the top, so the barrier assumes that the spin changes freely on the way.", "energies": {"barrier_from_above_eV": {"r²SCAN+rVV10": 3.48, "HSE06+rVV10": 3.79, "rev-vdW-DF2": 3.52, "RPBE": 3.6}, "barrier_from_below_eV": {"r²SCAN+rVV10": 2.63, "HSE06+rVV10": 2.69, "rev-vdW-DF2": 3.15, "RPBE": 3.44}, "binding_energy_eV": {"r²SCAN+rVV10": 1.05, "HSE06+rVV10": 1.32, "rev-vdW-DF2": 0.52, "RPBE": 0.0}, "top_over_the_free_atom_eV": {"r²SCAN+rVV10": 2.43, "HSE06+rVV10": 2.48, "rev-vdW-DF2": 3.0, "RPBE": 3.6}, "deepest_minimum_over_the_solid_metal_eV": {"r²SCAN+rVV10": 0.63}, "top_over_the_solid_metal_eV": {"r²SCAN+rVV10": 4.11}, "deepest_minimum_over_an_adatom_on_the_perfect_sheet_eV": {"r²SCAN+rVV10": -0.86, "HSE06+rVV10": -1.11, "rev-vdW-DF2": -0.37, "RPBE": -0.16}, "top_over_an_adatom_on_the_perfect_sheet_eV": {"r²SCAN+rVV10": 2.62, "HSE06+rVV10": 2.69, "rev-vdW-DF2": 3.15, "RPBE": 3.45}}, "agreement": {"barrier_from_above": "The 4 functionals span 0.31 eV (9% of r²SCAN+rVV10's value), and agree on the sign.", "binding_energy": "The 4 functionals span 1.32 eV (126% of r²SCAN+rVV10's value), and agree on the sign.", "top_over_the_free_atom": "The 4 functionals span 1.17 eV (48% of r²SCAN+rVV10's value), and agree on the sign."}, "rates": {"about": "log₁₀ of the passages a second of an atom at the upper landing, by Arrhenius's law with an assumed, and not calculated, attempt frequency of 10¹³ per second. It leaves out getting away on the far side, and the atom's leaving by easier ways.", "at_100_C": {"r²SCAN+rVV10": -34.0, "HSE06+rVV10": -38.2, "rev-vdW-DF2": -34.5, "RPBE": -35.6, "spread_in_decades": 4.2}, "at_400_C": {"r²SCAN+rVV10": -13.1, "HSE06+rVV10": -15.4, "rev-vdW-DF2": -13.4, "RPBE": -14.0, "spread_in_decades": 2.3}}, "landing_from_above": {"height_A": 1.81, "nearest_neighbours_A": {"Mo": [2.6, 2.64, 2.65]}, "guest_hirshfeld_moment_muB": 0.17, "guest_bader_charge_e": 0.33, "largest_move_of_a_sheet_atom_A": 0.14, "cell_moment_muB": {"r²SCAN+rVV10": 2.0, "HSE06+rVV10": 2.0, "rev-vdW-DF2": 2.0, "RPBE": 2.0}, "highest_filled_and_lowest_empty_level_from_the_upper_vacuum_eV": {"r²SCAN+rVV10": [-5.49, -4.9], "HSE06+rVV10": [-5.87, -4.74]}}, "landing_from_below": {"height_A": -4.11, "nearest_neighbours_A": {"S": [3.14, 3.16, 3.18]}, "guest_hirshfeld_moment_muB": 0.0, "guest_bader_charge_e": 0.13, "largest_move_of_a_sheet_atom_A": 0.02, "cell_moment_muB": {"r²SCAN+rVV10": 0.0, "HSE06+rVV10": 0.0, "rev-vdW-DF2": 0.0, "RPBE": 0.0}, "highest_filled_and_lowest_empty_level_from_the_upper_vacuum_eV": {"r²SCAN+rVV10": [-5.77, -4.97], "HSE06+rVV10": [-5.93, -4.82]}}, "top_of_the_path": {"height_A": -0.81, "nearest_neighbours_A": {"S": [2.12, 2.23], "Mo": [2.4, 2.53, 2.72]}, "guest_hirshfeld_moment_muB": 0.0, "guest_bader_charge_e": 0.37, "sheet_bonds_opened": ["Mo–S from 2.35 to 4.37 Å"], "largest_move_of_a_sheet_atom_A": 1.22, "cell_moment_muB": {"r²SCAN+rVV10": 0.0, "HSE06+rVV10": 0.0, "rev-vdW-DF2": 0.0, "RPBE": 0.0}, "highest_filled_and_lowest_empty_level_from_the_upper_vacuum_eV": {"r²SCAN+rVV10": [-5.82, -5.0], "HSE06+rVV10": [-6.05, -4.89]}, "energy_of_bending_the_sheet_alone_eV": 4.95}, "path": {"about": "From above to below, in r²SCAN+rVV10, without the finer mesh. Energies count from the landing from above, and the images' include the smearing's entropy.", "steps": [{"minimum_eV": 0.0, "height_A": 1.81, "nearest_neighbours_A": {"Mo": [2.6, 2.64, 2.65]}}, {"hop": "climbed", "top_eV": 3.47, "images_height_A": [1.81, 1.35, 0.42, -0.81, -1.6, -2.55, -3.42, -4.36, -4.2], "images_eV": [0.0, 2.57, 3.3, 3.47, 3.04, 2.28, 0.99, 0.88, 0.87], "images_cell_moment_muB": [2.0, 0.0, 0.0, 0.0, 0.0, 0.0, 0.0, 0.0, 0.0]}, {"minimum_eV": 0.87, "height_A": -4.2, "nearest_neighbours_A": {"S": [3.18, 3.24, 3.25]}}, {"hop": "not climbed, as it looked far lower than the highest"}, {"minimum_eV": 0.85, "height_A": -4.11, "nearest_neighbours_A": {"S": [3.14, 3.16, 3.18]}}], "crosses_this_far_from_the_axis_A": 1.4, "higher_paths_tops_eV": [3.92]}, "structures": {"about": "Cartesian positions in Å, from r²SCAN+rVV10, of the guest and of 24 of the sheet's atoms about its way.", "cell": [[14.276, 8.242, 0.0], [-14.276, 8.242, 0.0], [0.0, 0.0, 17.0]], "empty": ["Mo 2.29 -0.49 -0.14", "S 3.82 -1.36 1.50", "S 3.97 -1.36 -1.61", "S -3.85 1.38 1.53", "S -3.96 1.39 -1.58", "Mo -0.72 -0.41 -0.17", "S 0.77 -1.40 -1.71", "Mo -2.32 2.27 -0.09", "S -0.82 1.36 -1.71", "S -2.33 4.05 1.52", "S -2.41 4.12 -1.60", "Mo 0.72 2.22 -0.14", "S 2.13 1.23 1.49", "S 2.38 1.37 -1.64", "Mo -0.80 5.00 -0.04", "S 0.73 3.99 1.50", "S 0.81 4.11 -1.61", "Mo -2.32 -3.16 -0.01", "S -0.73 -4.03 1.53", "S -0.78 -4.13 -1.58", "Mo 0.80 -3.15 -0.09", "Mo -3.89 -0.43 -0.01", "S -2.17 -1.25 1.49", "S -2.34 -1.35 -1.62"], "landing_from_above": ["Zn -0.82 1.22 1.73", "Mo 2.31 -0.48 -0.12", "S 3.84 -1.37 1.50", "S 3.97 -1.35 -1.60", "S -3.90 1.38 1.55", "S -3.99 1.37 -1.58", "Mo -0.72 -0.55 -0.18", "S 0.82 -1.40 -1.73", "Mo -2.40 2.31 -0.08", "S -0.81 1.36 -1.61", "S -2.36 4.09 1.54", "S -2.39 4.16 -1.59", "Mo 0.81 2.25 -0.09", "S 2.26 1.27 1.53", "S 2.42 1.36 -1.62", "Mo -0.80 5.02 -0.01", "S 0.76 4.04 1.53", "S 0.80 4.13 -1.58", "Mo -2.34 -3.18 -0.03", "S -0.73 -4.03 1.52", "S -0.78 -4.14 -1.60", "Mo 0.79 -3.16 -0.11", "Mo -3.91 -0.45 0.00", "S -2.21 -1.32 1.53", "S -2.39 -1.38 -1.64"], "landing_from_below": ["Zn 0.81 2.36 -4.22", "Mo 2.28 -0.49 -0.14", "S 3.82 -1.36 1.49", "S 3.97 -1.37 -1.61", "S -3.85 1.38 1.53", "S -3.96 1.39 -1.58", "Mo -0.71 -0.42 -0.17", "S 0.77 -1.40 -1.71", "Mo -2.32 2.27 -0.09", "S -0.83 1.36 -1.71", "S -2.33 4.05 1.52", "S -2.41 4.12 -1.60", "Mo 0.72 2.23 -0.15", "S 2.13 1.24 1.48", "S 2.38 1.37 -1.64", "Mo -0.80 5.00 -0.04", "S 0.73 3.99 1.49", "S 0.80 4.12 -1.62", "Mo -2.32 -3.16 -0.01", "S -0.73 -4.03 1.53", "S -0.78 -4.13 -1.58", "Mo 0.80 -3.15 -0.09", "Mo -3.89 -0.43 -0.01", "S -2.17 -1.25 1.49", "S -2.34 -1.35 -1.62"], "top_of_the_path": ["Zn -1.15 0.42 -0.90", "Mo 2.31 -0.51 -0.17", "S 3.80 -1.38 1.47", "S 4.00 -1.39 -1.63", "S -3.80 1.49 1.45", "S -4.03 1.41 -1.64", "Mo -0.28 -1.35 0.47", "S 0.84 -1.57 -1.64", "Mo -2.40 2.52 -0.27", "S -0.86 2.02 -2.24", "S -2.35 4.14 1.47", "S -2.49 4.37 -1.69", "Mo 0.66 2.37 -0.32", "S 2.03 1.28 1.39", "S 2.36 1.37 -1.69", "Mo -0.82 5.10 -0.09", "S 0.68 4.00 1.42", "S 0.84 4.28 -1.67", "Mo -2.40 -3.26 0.09", "S -0.68 -4.00 1.58", "S -0.84 -4.24 -1.58", "Mo 0.93 -3.40 -0.18", "Mo -3.91 -0.38 0.00", "S -2.35 -1.37 1.68", "S -2.24 -1.46 -1.42"]}, "run_times": ["relaxation with r²SCAN+rVV10 in our DFT code (3 atoms): 6 s on 8 vCPUs (AMD EPYC).", "starting structures, relaxed by the learned potential PET-MAD-S 1.6 (79 atoms): 52 s on 4 vCPUs (AMD EPYC).", "r²SCAN+rVV10 relaxations in our DFT code, with searches for lower electronic states, 27 runs (79 to 80 atoms): 93 to 677 s each on 16 vCPUs (AMD EPYC).", "a search for resting places and paths, by the learned potential PET-MAD-S 1.6 (80 atoms): 721 s on 8 vCPUs (Intel Xeon).", "r²SCAN+rVV10 climbing elastic band in our DFT code, with a search for lower electronic states at its top, 3 runs (80 atoms): 1,677 to 1,845 s each on 16 vCPUs (AMD EPYC).", "single points in our DFT code, with searches for lower electronic states, by r²SCAN+rVV10, rev-vdW-DF2, RPBE, 5 runs (1 to 80 atoms): 27 to 567 s each on 16 vCPUs (AMD EPYC).", "HSE06+rVV10 single point in our DFT code, started from r²SCAN+rVV10's, with searches for lower electronic states, 5 runs (1 to 80 atoms): 12 to 67 s each on one H200.", "single points in our DFT code, with searches for lower electronic states, by r²SCAN+rVV10 (79 atoms): 306 s on 16 vCPUs (AMD EPYC).", "r²SCAN+rVV10 relaxation of the solid metal in our DFT code (2 atoms): 20 s on 8 vCPUs (AMD EPYC)."]}